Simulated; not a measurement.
{"formula": "BaTiOF4", "space_group": "Pbcm", "property": "orbital make-up of the electronic states", "method": {"name": "r²SCAN, with Löwdin's projections of the states", "program": "our DFT code", "known_error": "In our tests on 61 crystals, our DFT code and VASP agreed within 0.05 eV on a centre and 1 point on a share nine times in ten, but another choice of orbitals often changes a share by 10 to 60% of itself, and typically moves a centre by 0.1 eV, or by 0.3 for an early metal's d and 0.7 for a metal's p."}, "notes": ["Our DFT code projects the states on free atoms' orbitals, made orthogonal by Löwdin's method, and our own script averages over energy, so counts and shares are approximate.", "A shell's centre is the mean energy of the middle 80% of its filled states, over all its element's atoms, and its marks are the means around their 10% and 90% points. Its count includes its share of the bonds, so a formally empty shell has one too.", "What a shell has below the lowest energy that is counted, as in the 2s bands of N, O and F, is left out, so its count can be short.", "Energies are from the valence-band top, and states are counted down to −12 eV, or −17 for Ba 5p. A shell may have gaps between its marks, so its centre is a mean and needn't be a level. Weight in a distant band can pull a mark far out, and the centre too.", "The shares of the highest filled and the lowest empty state are means over any states that are degenerate with them. Those within 0.3 eV can differ, since a flatter band nearby can outweigh that state.", "The rest of the states lies in shells that aren't named, such as most elements' outer s, or in no orbital, as between the atoms. Most metals' empty p shells aren't projected on, so their neighbours' counts and shares take in part of that weight.", "The empty d shell of Ba is projected on for the shares, and not for the counts.", "The d shell of Ba is wide enough to take in part of the neighbours' states, so its weight in the filled states can be too high.", "These states are calculated without spin–orbit coupling, which would split Ba 5p.", "The remaining notes are on the crystal's structure and ground state.", "In a wide-gap oxide of Ti, V, Nb, Ta, Mo or W, the gap in r²SCAN is typically 0 to 15% below the measured edge of absorption, by our tests."], "values": {"filled_shells": {"Ba 5p": {"electrons_per_atom": 6.0, "centre_eV": -9.39, "lower_mark_eV": -9.5, "upper_mark_eV": -8.4}, "Ti 3d": {"electrons_per_atom": 1.8, "centre_eV": -3.14, "lower_mark_eV": -3.9, "upper_mark_eV": -1.2}, "O 2p": {"electrons_per_atom": 4.9, "centre_eV": -1.52, "lower_mark_eV": -3.5, "upper_mark_eV": -0.4}, "F 2p": {"electrons_per_atom": 5.7, "centre_eV": -2.45, "lower_mark_eV": -3.7, "upper_mark_eV": -1.3}}, "shares_within_0.3_eV_of_the_valence_band_top_percent": {"O 2p": 80, "F 2p": 14, "Ti 3d": 3, "Ba 5d": 2, "the rest": 1}, "shares_within_0.3_eV_of_the_conduction_band_bottom_percent": {"Ti 3d": 89, "F 2p": 7, "O 2p": 1, "Ba 5d": 1, "the rest": 1}, "shares_of_the_highest_filled_state_percent": {"O 2p": 81, "F 2p": 15, "Ti 3d": 2, "Ba 5d": 1, "the rest": 1}, "shares_of_the_lowest_empty_state_percent": {"Ti 3d": 90, "F 2p": 6, "Ba 5d": 1, "O 2p": 1, "the rest": 2}}, "structure": {"cell": {"a": 5.152, "b": 13.741, "c": 5.532}, "sites": [["Ba", "4d", 0.2415, 0.0932, 0.25], ["Ti", "4d", 0.186, 0.8232, 0.25], ["O", "4c", 0.9533, 0.25, 0], ["F", "4d", 0.1023, 0.4134, 0.25], ["F", "4d", 0.4905, 0.2647, 0.25], ["F", "8e", 0.3188, 0.5816, 0.5126]], "relaxed_in": "r²SCAN", "starting_structure": "a measured one from the Crystallography Open Database"}, "ground_state": {"method": "r²SCAN", "program": "our DFT code", "energy_above_hull_meV_per_atom": 0, "magnetic_order": "none"}, "notes_on_the_results": {"notes": ["The highest energy at which Ba 5p holds most of the states is −9.26 eV, and the next band begins 5.25 eV above that."]}, "run_times": {"this_property": ["Our DFT code, r²SCAN single point with density of states, 2 runs (28 atoms, 75 k-points, 440-point k-mesh for the density of states): 39 to 43 s each on 16 vCPUs (AMD EPYC).", "Of these, the runs added for the analysis of the shells (methods run: r²SCAN) used 10 vCPU-minutes.", "Of these, the runs added for the analysis of the band edges (methods run: r²SCAN) used 11 vCPU-minutes.", "A calculation may also rest on runs that weren't added for it."]}}